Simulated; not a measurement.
{"material": "amorphous Si₅₅B₄₅ oxynitride with 10% N", "nominal_atomic_percent": {"B": 16.73, "N": 6.28, "O": 56.55, "Si": 20.44}, "how_its_cells_were_made": "The learned potential PET-MAD-S 1.6 cooled 6 melts of about 99 atoms (starting temperature 4200 to 4500 K) at 110 to 120 K/ps, with its pressure corrected to DFT's, to 45% of their starting temperature, and then to 300 K in a few ps. VASP, in r²SCAN+rVV10 without spin, then relaxed each glass's atoms and volume at 0 K. Springs kept the hot anions from pairing. So fast a quench leaves more disorder than a real glass has, and the composition may really crystallise or unmix.", "caution": "Some of these results are doubtful; see the notes after them.", "cell": "Number 4 of 6. One cell's values scatter about the glass's.", "atoms_in_the_cell": {"B": 18, "N": 6, "O": 58, "Si": 20}, "structure": {"method": "A learned potential's quench, last relaxed in r²SCAN+rVV10 by our DFT code.", "cubic_cell_side_angstrom": 11.143, "positions_angstrom": {"B": [[10.16, 10.92, 7.92], [7.76, 3.31, 10.4], [0.17, 3.15, 6.78], [2.32, 9.91, 4.74], [10.05, 6.84, 5.85], [2.96, 5.91, 1.47], [6.88, 6.78, 7.39], [5.88, 1.23, 6.8], [0.61, 9.26, 8.14], [1.6, 4.82, 10.63], [6.25, 4.44, 3.11], [10.71, 1.61, 4.91], [3.35, 3.65, 9.36], [1.67, 10.93, 2.57], [5.48, 10.93, 4.84], [7.8, 2.68, 6.42], [10.47, 8.24, 3.09], [10.96, 4.49, 1.1]], "N": [[4.98, 0.48, 10.66], [2.76, 7.24, 2.05], [5.62, 10.55, 3.63], [5.22, 0.1, 6.17], [5.87, 6.73, 8.41], [7.23, 8.22, 7.28]], "O": [[2.08, 4.1, 9.59], [8.21, 9.76, 5.17], [5.66, 1.49, 8.11], [3.64, 5.01, 2.2], [4.42, 4.46, 9.13], [6.74, 2.47, 10.7], [9.79, 0.66, 4.59], [2.0, 9.84, 1.84], [7.01, 5.15, 4.0], [2.45, 8.59, 4.43], [5.35, 6.08, 10.97], [10.41, 9.46, 3.7], [10.75, 3.41, 8.01], [0.48, 3.54, 1.81], [7.72, 6.71, 0.89], [4.57, 8.88, 7.32], [1.77, 8.56, 7.85], [0.22, 10.38, 7.47], [2.46, 5.55, 0.26], [2.74, 10.33, 5.96], [9.46, 7.83, 2.29], [3.59, 11.05, 8.36], [3.47, 6.99, 9.3], [8.97, 10.33, 7.57], [0.14, 6.4, 6.16], [6.44, 4.61, 1.77], [9.0, 2.87, 10.01], [2.71, 2.74, 3.05], [10.86, 1.97, 6.22], [0.27, 2.31, 3.99], [2.11, 5.93, 4.49], [0.89, 6.55, 9.21], [10.18, 0.88, 8.72], [1.21, 0.92, 1.96], [10.06, 7.19, 10.95], [9.72, 8.03, 6.4], [9.91, 5.23, 1.59], [7.24, 5.71, 6.63], [0.28, 4.74, 10.98], [3.89, 9.09, 0.21], [4.47, 2.71, 1.05], [10.92, 8.88, 9.16], [0.39, 7.42, 3.28], [8.22, 10.65, 2.73], [6.27, 9.81, 1.07], [2.48, 6.04, 7.09], [9.23, 6.1, 5.03], [8.32, 2.35, 7.62], [8.39, 3.63, 5.63], [1.08, 3.96, 6.16], [1.37, 8.26, 11.11], [1.82, 10.9, 3.93], [7.56, 4.66, 10.52], [6.68, 2.01, 6.0], [3.49, 2.3, 9.33], [5.26, 3.57, 3.5], [6.45, 1.15, 1.77], [5.86, 9.3, 9.62]], "Si": [[6.64, 10.78, 2.34], [5.23, 9.94, 10.99], [1.98, 7.3, 3.58], [7.95, 5.15, 5.3], [9.6, 2.38, 8.59], [2.18, 7.04, 8.32], [9.14, 10.44, 4.03], [1.17, 2.38, 2.69], [9.31, 6.7, 1.15], [2.56, 8.61, 0.99], [8.52, 9.09, 6.61], [5.66, 1.73, 0.5], [4.76, 6.01, 9.44], [4.45, 1.04, 9.13], [1.46, 5.53, 5.93], [0.21, 7.68, 10.17], [5.83, 8.44, 8.26], [3.96, 10.32, 6.97], [6.73, 5.52, 0.47], [4.02, 3.46, 2.43]]}}, "density": {"method": "The volume that VASP's r²SCAN+rVV10 gave after the learned potential's quench.", "known_error": "It was 4% from the measured density (root mean square) in 45 oxide glasses and dense films.", "g_per_cm3": 2.12}, "thermal_conductivity": {"method": "Calculated by the harmonic theory of Allen and Feldman, in r²SCAN+rVV10 without spin, by our plane-wave PAW DFT code. That relaxed the cell's atoms again at its volume, to 0.003 eV/Å, and found its force constants by perturbation theory, at 500 eV and Γ. They were interpolated to 4×4×4 wavevectors, with the long-ranged forces of the Born charges. A mode's diffusivity sums its couplings to the others by the heat flux, and we gave that sum's delta function a Gaussian's standard deviation of 1.7 meV, which is four spacings of the lower half of the modes. The modes have Bose–Einstein statistics, and the structure is frozen at every temperature. Anharmonicity, the long free paths of sound waves, any electrons' heat and a film's interfaces are left out.", "known_error": "It usually reads low, and it failed its check on films. For about 55 bulk oxide glasses at room temperature, it gave a median 0.8 of the measured value, and 0.65 to 1.1 for eight in ten. About a quarter of those were measured as diffusivities, which we multiplied by our own heat capacities. For 19 oxide and nitride films the median was 0.8 too, but that range was 0.5 to 1.6, and it predicted the changes between one laboratory's films no better than assuming none. In–Zn and In–Ga–Zn oxides read 0.45 to 0.75, and no oxide of Hf or Zr could be checked. Other temperatures are nearly unchecked, and the cold values can be much lower still, as Si₃N₄'s was at 100 K.", "cautions": ["Some of these results are doubtful; see the notes after them."], "at_300_k_w_per_m_k": 0.788, "along_x_y_and_z_at_300_k_w_per_m_k": [0.724, 0.846, 0.795], "by_temperature_w_per_m_k": {"100 K": 0.391, "150 K": 0.537, "200 K": 0.645, "250 K": 0.726, "300 K": 0.788, "400 K": 0.878, "500 K": 0.938, "600 K": 0.98}, "notes_on_the_results": {"cautions": ["In this cell, some interpolated modes away from Γ are imaginary, and are left out."]}}, "dielectric_response": {"method": "Perturbation theory in r²SCAN+rVV10 by our DFT code, on a shifted 2×2×2 mesh, with the ions' part from the harmonic modes at Γ. One soft mode can dominate that part in a cell.", "known_error": "These weren't themselves checked against measurements. In 356 oxide cells both constants were a median 2% above those of a method in VASP, whose static constant erred by about 25% against measured oxides. That one was 1.6 to 1.8 times too high for five of nine films with much La or Zr, and only 0.4 to 0.6 of the four highest measured constants, those of Nb₂O₅, SrTa₂O₆, LaLuO₃ and a bismuth borate.", "electronic_dielectric_constant": 2.27, "static_dielectric_constant": 3.91, "mean_born_charges_e": {"B": 2.2, "N": -1.91, "O": -1.63, "Si": 3.31}}, "notes_on_the_results": {"caution": ["In this cell, as last relaxed in r²SCAN+rVV10 by our DFT code, boron has only two neighbours within 2 Å at 1 of 18 sites. The learned potential's fast quench often leaves such atoms, which a real glass needn't have. In r²SCAN+rVV10, cells with them typically have a harmonic mode at 1,800 to 2,100 cm⁻¹, which cells without them lack."]}, "run_times": ["r²SCAN+rVV10 relaxation, perturbation theory with a field and Allen–Feldman sums in our DFT code (102 atoms): 398 s on 16 vCPUs (AMD EPYC)."]}